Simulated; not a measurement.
{"formula": "Fe2As", "space_group": "F-43m", "property": "relaxed structure and formation energy", "method": {"name": "r²SCAN", "program": "dft", "known_error": "On magnetic metals in our tests, it missed measured formation enthalpies by 0.08 eV per atom and volumes by 2% on average. Its competing phases and elements may have used any of our builds. Put on one zero, their energies agreed within 0.13 meV per atom in nine of ten, but about one magnetic run in fifty ended in another state."}, "notes": ["A learned potential took the relaxation's first steps, and DFT finished it. No distortion of lower symmetry was looked for, except any that an order of spins or orbitals brings, so the crystal may be unstable against one.", "The hull is built from a list of measured and predicted phases of these elements, in the same method. Most of those were relaxed by a learned potential and then loosely by DFT, which in a few left the potential's cell as it was.", "In our tests the cohesive energies of 22 transition metals missed by 0.4 eV per atom on average, and a compound carries its elements' errors in proportion.", "The states at the Fermi level are averaged over about 0.1 eV.", "A label such as Fe1 counts that element's sites, in the structure's order.", "r²SCAN puts the magnetic metals Cr, Fe and Co too low in energy beside many of their compounds, so one that has been made can seem unstable, most of all where that element is among its competing phases. In our tests, the formation energies of CoSb, Co₂P, Zr₂Co, HfCo₂, FeGe, FeSi and Cr₃Si lay about 0.1 to 0.2 eV per atom above measured ones, but those of Pt's alloys with Cr or Fe (CrPt₃, FePt, FePt₃ and Fe₃Pt) lay about as far below.", "r²SCAN can give a metal moments that are too large, or that the real one lacks, and can choose the wrong order."], "caution": "Some of these results are doubtful; see the notes after them.", "structure": {"cell": {"a": 5.554}, "sites": [["Fe", "4a", 0, 0, 0], ["Fe", "4c", 0.25, 0.25, 0.25], ["As", "4b", 0.5, 0.5, 0.5]], "relaxed_in": "r²SCAN", "before_relaxation": {"source": "a calculated one from the Open Quantum Materials Database", "space_group": "F-43m", "cell": {"a": 5.47}, "sites": [["Fe", "4a", 0, 0, 0], ["Fe", "4c", 0.25, 0.25, 0.25], ["As", "4b", 0.5, 0.5, 0.5]]}}, "values": {"formation_energy_eV_per_atom": 0.049, "energy_above_hull_meV_per_atom": 125, "cohesive_energy_eV_per_atom": 4.02, "band_gap_eV": 0.0, "states_at_fermi_level_per_eV_per_atom": 0.46, "unenhanced_sommerfeld_coefficient_mJ_per_K2_per_mol_of_atoms": 1.08, "density_g_per_cm3": 7.23, "volume_Å3_per_atom": 14.28, "magnetic_order": "antiferromagnetic", "kind_of_order_is_decided_in_this_method": true, "net_moment_μB_per_formula_unit": 0.0, "dimensions_of_bonding": 3, "is_polar": false, "nearest_neighbours_Å": {"Fe–As": 2.41, "Fe–Fe": 2.41}, "neighbours": {"Fe1": "4 Fe at 2.41 Å and 6 As at 2.78 Å", "Fe2": "4 Fe at 2.41 Å and 4 As at 2.41 Å [FeAs₄ tetrahedron]", "As": "10 Fe (4 at 2.41 and 6 at 2.78 Å)"}, "lowest_mixture_of_other_formulas": [{"formula": "FeAs", "space_group": "Pnma", "share_of_atoms": 0.615, "formation_energy_eV_per_atom": -0.105, "structure_is_from": "the Materials Project"}, {"formula": "Fe14As", "space_group": "P-1", "share_of_atoms": 0.385, "formation_energy_eV_per_atom": -0.029, "structure_is_from": "our own calculations"}], "energy_above_that_mixture_meV_per_atom": 125}, "measured": ["Measured on Fe2As (P4/nmm): band gap 0 eV (metallic, no gap).", "Measured on Fe2As (P4/nmm): volume 13.10 Å³/atom (diffraction)."], "notes_on_the_results": {"notes": ["Through its 6 As, Fe1 shares faces with 4 Fe, edges with 12 Fe, and corners with 18 Fe (Fe–As–Fe 125 to 180°). Through its 4 As, Fe2 shares faces with 4 Fe, and corners with 24 Fe (Fe–As–Fe 109 to 125°).", "The formation energy is relative to ferromagnetic bcc Fe and black As (not its usual form).", "Another structure of this formula, a measured one (COD 1011298) in space group P4/nmm, lies 83 meV per atom below the crystal. That structure has a formation energy of −0.034 eV per atom and 14.0 Å³ per atom, and is listed with 6 atoms in its primitive cell. On its own mesh of k-points, that structure's gap is zero in r²SCAN (a full calculation may find another magnetic order, and a gap that differs by about 1 eV).", "In its magnetic order, a distortion strains the crystal by up to 1.4% and shifts atoms by up to 0.06 Å, which is averaged out in the structure that is given."]}, "run_times": {"relaxation_and_ground_state": ["The learned potential PET-OMat, first guess at the structure, which DFT may not use (3 atoms): 11 s on 4 vCPUs (AMD EPYC).", "r²SCAN single point, 23 runs: from 5 s (3 atoms, 6×6×6 k-mesh, spin-polarised) to 74 s (12 atoms, 250 k-points, spin-polarised, light settings) on 4 vCPUs, summing to 8.1 min.", "r²SCAN single point, 2 runs (spin-polarised): 16 s (12 atoms, 432 k-points, light settings) and 22 s (6 atoms, 2,916 k-points) on 16 vCPUs (Intel Xeon).", "r²SCAN relaxation, 2 runs (3 atoms, 1,024 k-points, spin-polarised, 5 steps): 11 to 13 s each on 4 vCPUs (Intel Xeon).", "r²SCAN relaxation, 5 runs (spin-polarised): from 10 s (3 atoms, 17×17×17 k-mesh, 5 steps) to 32 s (6 atoms, 392 k-points, 11 steps) on 16 vCPUs (Intel Xeon), summing to 88 s.", "r²SCAN single point (3 atoms, 10×10×10 k-mesh, spin-polarised, light settings): 12 s on 4 vCPUs (Intel Xeon).", "r²SCAN single point with band energies (6 atoms, 2,916 k-points, bands at 266 k-points, spin-polarised): 45 s on 16 vCPUs (Intel Xeon).", "Together these used 81 vCPU-minutes."]}}